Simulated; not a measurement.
{"formula": "MgGaGe", "space_group": "R-3m", "property": "plasma frequency and Fermi velocity", "method": {"name": "r²SCAN", "program": "The DFT code and BoltzTraP2 26.3.1", "known_error": "In our tests on 28 metals, its plasma frequencies missed the measured ones by 13% in the median and were mostly too high, most of all in the magnets Fe and FeSn, at 1.7 and 2.6 times the measured."}, "notes": ["BoltzTraP2 interpolated the bands from 168 irreducible k-points. The sums over the Fermi surface are at 300 K, without spin–orbit coupling. The plasma frequency is Drude's, unscreened. All electrons are taken to have one mean free path λ, which isn't calculated. Correlations that make electrons heavier are left out."], "values": {"plasma_frequency_eV": 4.83, "rms_fermi_velocity_1e5_m_per_s": 8.79, "resistivity_times_mean_free_path_1e-16_ohm_m2": 19.8, "lowest_plasma_frequency_eV": 2.98, "highest_plasma_frequency_eV": 5.52, "resistivity_times_mean_free_path_along_best_axis_1e-16_ohm_m2": 16.0, "resistivity_times_mean_free_path_along_worst_axis_1e-16_ohm_m2": 38.3}, "structure": {"cell": {"a": 4.686, "c": 19.811}, "sites": [["Mg", "6c", 0, 0, 0.1153], ["Ga", "6c", 0, 0, 0.3811], ["Ge", "6c", 0, 0, 0.2529]], "relaxed_in": "r²SCAN", "starting_structure": "a calculated one from the Alexandria database"}, "ground_state": {"method": "r²SCAN", "program": "dft", "energy_above_hull_meV_per_atom": 127, "magnetic_order": "none"}, "notes_on_the_results": {"notes": ["The plasma frequency is 5.52 eV in the ab plane and 2.98 along c, with a root mean square of 4.83. On their own k-mesh, these sums have 0.24 states per eV and atom at the Fermi level.", "The resistivity times λ is 16.0 × 10⁻¹⁶ Ω m² in the ab plane and 38.3 along c, with a harmonic mean of 19.8."]}, "run_times": {"this_property": ["r²SCAN single point with band energies, 2 runs (6 atoms, 392 k-points): 9 s (bands at 72 k-points) and 29 s (bands at 168 k-points) on 4 vCPUs.", "r²SCAN single point with band energies (6 atoms, 392 k-points, bands at 320 k-points): 10 s on 16 vCPUs (AMD EPYC).", "BoltzTraP2, band interpolation and Boltzmann transport, 2 runs (6 atoms, 3 bands): 9 s (72 irreducible k-points) and 10 s (168 irreducible k-points) on 4 vCPUs (AMD EPYC).", "Together these used 6.5 vCPU-minutes."]}}